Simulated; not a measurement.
{"formula": "HfAl2", "space_group": "P6_3/mmc", "property": "relaxed structure and ground state", "method": {"name": "SCAN", "program": "VASP 6.6.1", "in_general": "The crystal is relaxed with density functional theory in VASP, a plane-wave PAW code, using SCAN, a meta-GGA functional, with spin. DFT starts from a learned potential's guess (PET-MAD or PET-OMat) where that lies near the starting structure, and from the starting structure too where the guess goes far. A few collinear magnetic orders are tried wherever a moment survives, and the relaxation keeps the starting symmetry unless such an order lowers it. All this is at 0 K, for perfectly ordered crystals, without zero-point energy, spin–orbit coupling, a Hubbard U or long-range dispersion forces. VASP gives the energies, forces and stresses, and our own optimiser moves the atoms and the cell, with the stress corrected for the finite cutoff."}, "values": {"volume_Å3_per_atom": 16.91, "density_g_per_cm3": 7.61, "formation_energy_eV_per_atom": -0.468, "band_gap_eV": 0.0, "magnetic_order": "none"}, "structure": {"cell": {"a": 5.208, "c": 8.642}, "sites": [["Hf", "4f", "1/3", "2/3", 0.0643], ["Al", "2a", 0, 0, 0], ["Al", "6h", 0.8292, 0.6584, 0.25]], "relaxed_in": "SCAN", "starting_structure": "a calculated one from the Materials Project", "before_relaxation": {"space_group": "P6_3/mmc", "cell": {"a": 5.221, "c": 8.656}, "sites": [["Hf", "4f", "1/3", "2/3", 0.0648], ["Al", "2a", 0, 0, 0], ["Al", "6h", 0.8293, 0.6586, 0.25]]}}, "notes_on_the_results": {"notes": ["Relaxed HfAl₂: space group P6_3/mmc, 12 atoms in the primitive cell, 16.91 Å³ per atom, 7.61 g/cm³", "Neighbours: Hf has 12 Al (9 at 3.06 and 3 at 3.09 Å) and 4 Hf at 3.21 Å. Al1 has 6 Al at 2.65 Å and 6 Hf at 3.06 Å [icosahedron]. Al2 has 6 Al (2 at 2.54, 2 at 2.65 and 2 at 2.67 Å) and 6 Hf (4 at 3.06 and 2 at 3.09 Å) [icosahedron].", "Formation energy: −0.468 eV per atom, from hcp Hf (space group P6_3/mmc) and fcc Al (space group Fm-3m).", "Magnetism: no moments. No lower state came from starting with parallel spins.", "Band gap (SCAN): none, so it is a metal. The density of states at the Fermi level, averaged over about 0.1 eV, is 0.31 per eV per atom."]}, "run_times": {"this_calculation": ["VASP, SCAN single point, 4 runs (12 atoms): from 99 s (144 k-points, light settings) to 8.6 min (144 k-points, spin-polarised, light settings) on 4 vCPUs (AMD EPYC), summing to 19 min.", "The learned potential PET-OMat, finite-difference Hessian to precondition DFT's relaxation, 2 runs (12 atoms): 9 to 10 s each on 4 vCPUs.", "VASP, SCAN relaxation, 2 runs (12 atoms, 3 steps): 2.1 min (144 k-points) and 3.0 min (320 k-points) on 16 vCPUs.", "VASP, SCAN single point with band energies (12 atoms, 320 k-points, bands at 292 k-points): 11 min on 16 vCPUs (AMD EPYC).", "Together these used 5.5 vCPU-hours."]}}